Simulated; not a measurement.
{"formula": "Tl2MnSiS4", "space_group": "P-1", "property": "relaxed structure and formation energy", "method": {"name": "r²SCAN+rVV10", "program": "our DFT code"}, "notes": ["The values with spin–orbit coupling rest on a further run, with no atom moved and the spins started along c. All the others leave it out. In our tests on six compounds, our DFT code and VASP differed by 0.01 eV per atom on average in the coupling's effect on the formation energy.", "The hull is built from a list of measured and predicted phases of these elements, in the same method. Most of those were relaxed by a learned potential and then loosely by DFT, which in a few left the potential's cell as it was.", "In our tests the cohesive energies of 22 transition metals missed by 0.4 eV per atom on average, and a compound carries its elements' errors in proportion.", "Without spin–orbit coupling, which lowers free atoms of Tl, Pb, Bi and Po, the cohesive energy is too high.", "A label such as Tl1 counts that element's sites, in the structure's order.", "Our list of phases has no other structure of this formula, so none was compared.", "Its gap is called direct or indirect in the zone of the magnetic cell, which is twice as large as the crystal's primitive cell and folds its bands.", "Without a U, the gap in r²SCAN+rVV10 of a compound with moments on an open d shell can be several times too narrow.", "With spin–orbit coupling a gap in r²SCAN+rVV10 is usually too narrow, so it needn't be nearer the real one than the gap without.", "r²SCAN+rVV10 can choose the wrong magnetic order, or give one to a crystal that really has none."], "caution": "Some of these results are doubtful; see the notes after them.", "values": {"formation_energy_eV_per_atom": -0.769, "energy_above_hull_meV_per_atom": 25, "cohesive_energy_eV_per_atom": 3.93, "band_gap_eV": 2.18, "gap_is_direct": false, "least_direct_gap_eV": 2.21, "density_g_per_cm3": 5.14, "volume_Å3_per_atom": 25.04, "magnetic_order": "antiferromagnetic", "kind_of_order_is_decided_in_this_method": true, "net_moment_μB_per_formula_unit": 0.0, "formation_energy_with_spin_orbit_eV_per_atom": -0.73, "band_gap_with_spin_orbit_eV": 1.91, "dimensions_of_bonding": 3, "is_polar": false, "nearest_neighbours_Å": {"Si–S": 2.13, "Mn–S": 2.41, "Tl–S": 3.14}, "neighbours": {"Tl1 and Tl2": "7 S at 3.14 to 3.64 Å, 1 Mn at 3.66 to 3.67 Å and 1 Tl at 3.68 to 3.69 Å [2 more S at 4.18 to 4.21 Å]", "Mn": "4 S (2 at 2.41 and 2 at 2.42 Å), 2 Si at 2.96 Å and 2 Tl at 3.66 and 3.67 Å [MnS₄ tetrahedron, angles 91 to 120°]", "Si": "4 S at 2.13 Å [SiS₄ tetrahedron]", "S1 and S3": "1 Si at 2.13 Å, 1 Mn at 2.41 Å (Si–S–Mn 81°) and 4 Tl at 3.14 to 3.61 Å", "S2 and S4": "1 Si at 2.13 Å, 1 Mn at 2.42 Å (Si–S–Mn 81°) and 3 Tl (2 at 3.14 to 3.25 and 1 at 3.64 Å)"}, "shortest_distances_of_other_pairs_Å": {"Tl–Si": 3.75}, "lowest_mixture_of_other_formulas": [{"formula": "Tl2SiS3", "space_group": "P-1", "share_of_atoms": 0.75, "formation_energy_eV_per_atom": -0.691, "structure_is_from": "the Materials Project"}, {"formula": "MnS", "space_group": "F-43m", "share_of_atoms": 0.25, "formation_energy_eV_per_atom": -1.103, "structure_is_from": "the Materials Project"}], "energy_above_that_mixture_meV_per_atom": 25}, "structure": {"cell": {"a": 5.916, "b": 7.028, "c": 11.106, "alpha": 77.24, "beta": 74.56, "gamma": 65.11}, "sites": [["Tl", "2i", 0.0832, 0.2125, 0.3935], ["Tl", "2i", 0.3109, 0.7121, 0.8937], ["Mn", "2i", 0.4266, 0.249, 0.7497], ["Si", "2i", 0.0744, 0.7504, 0.25], ["S", "2i", 0.006, 0.5531, 0.1548], ["S", "2i", 0.2581, 0.9383, 0.1197], ["S", "2i", 0.2861, 0.0518, 0.6545], ["S", "2i", 0.316, 0.5623, 0.3802]], "relaxed_in": "r²SCAN+rVV10", "before_relaxation": {"source": "a calculated one from the Alexandria database", "space_group": "Fddd", "origin_choice": 2, "cell": {"a": 5.867, "b": 12.73, "c": 23.876}, "sites": [["Tl", "16g", 0.125, 0.125, 0.3149], ["Mn", "8a", 0.125, 0.125, 0.125], ["Si", "8b", 0.125, 0.125, 0.625], ["S", "32h", 0.0921, 0.2762, 0.8253]]}}, "notes_on_the_results": {"notes": ["A learned potential took the first steps in at least one of the crystal's relaxations, and DFT finished the one that gave this structure. No distortion of lower symmetry was looked for, except any that an order of spins or orbitals brings, so the crystal may be unstable against one.", "The crystal's structure is within 0.1 Å of space group C2/c.", "The crystal's relaxation began in space group Fddd with 16 atoms in the primitive cell, and didn't keep that symmetry.", "Through its 7 S, each Tl shares faces with 2 Tl, edges with 3 Tl, 1 Mn and 3 Si, and corners with 6 Tl, 5 Mn and 1 Si. Through its 4 S, Mn shares edges with 2 Tl and 2 Si, and corners with 10 Tl. Through its 4 S, Si shares edges with 6 Tl and 2 Mn, and corners with 2 Tl.", "The formation energy is relative to hcp Tl, antiferromagnetic δ-Mn (lower in r²SCAN+rVV10 than its usual form), diamond Si and orthorhombic S₈.", "The MnS in the mixture lies 13 meV per atom below its usual form, which is in space group Fm-3m (COD 9008675).", "Its band edges weren't searched for again with spin–orbit coupling, so its gap with that may be too wide."], "on_the_method": {"known_error": "On compounds with a large volume per atom in our tests, it missed measured formation enthalpies by 0.06 eV per atom and volumes by 1.7% on average. Its competing phases and elements may have used any of our builds. Put on one zero, their energies agreed within 0.13 meV per atom in nine of ten, but about one magnetic run in fifty ended in another state."}}, "run_times": {"relaxation_and_ground_state": ["The learned potential PET-OMat, first guess at the structure, which DFT may not use (16 atoms): 6 s on 4 vCPUs (AMD EPYC).", "Our DFT code, r²SCAN+rVV10 single point, 4 runs (16 atoms, spin-polarised): from 19 s to 26 s (both of those: 20 k-points, light settings) on 4 vCPUs (Intel Xeon), summing to 92 s.", "Our DFT code, r²SCAN+rVV10 single point, 23 runs (spin-polarised, light settings): from 13 s (32 atoms, 16 k-points) to 53 s (32 atoms, 80 k-points) on 16 vCPUs (Intel Xeon), summing to 11 min.", "Our DFT code, r²SCAN+rVV10 relaxation, 14 runs (spin-polarised): from 11 s (16 atoms, 36 k-points, 2 steps) to 4.0 min (32 atoms, 60 k-points, 15 steps) on 16 vCPUs, summing to 20 min.", "Our DFT code, r²SCAN+rVV10 single point, 18 runs (spin-polarised, light settings): from 19 s (16 atoms, 32 k-points) to 2.6 min (32 atoms, 16 k-points) on 4 vCPUs (Intel Xeon), summing to 23 min.", "Our DFT code, r²SCAN+rVV10 single point, 2 runs (32 atoms, 60 k-points, spin-polarised): 32 to 37 s each on 16 vCPUs (Intel Xeon).", "Our DFT code, r²SCAN+rVV10 relaxation, 3 runs (32 atoms, spin-polarised): from 21 s (16 k-points, 2 steps) to 71 s (16 k-points, 6 steps) on 16 vCPUs (Intel Xeon), summing to 2.4 min.", "Our DFT code, r²SCAN+rVV10 single point with band energies, 3 runs (32 atoms, 60 k-points, spin-polarised): from 88 s (bands at 30 k-points) to 6.7 min (bands at 89 k-points) on 16 vCPUs (Intel Xeon), summing to 11 min.", "Our DFT code, r²SCAN+rVV10 single point with band energies (32 atoms, 12 k-points, bands at 15 k-points, spin-polarised): 90 s on 4 vCPUs (Intel Xeon).", "Our DFT code, r²SCAN+rVV10+SOC single point with band energies (32 atoms, 12 k-points, bands at 15 k-points): 10 min on 16 vCPUs (Intel Xeon).", "Together these used 17 vCPU-hours."]}}